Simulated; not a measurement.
{"step": "Ru(EtCp)(dmpd)* → Ru(CH3C(CH)CHC(CH2)CH3)(EtCp)* + H*", "covered_by": "CO*, 12 in the cell, or 7.5 a nm²", "abbreviations": {"dmpd": "2,4-dimethylpentadienyl, C7H11", "EtCp": "ethylcyclopentadienyl, C7H9"}, "face": "Ru(0001)", "about": "Part of a network of reactions for the thermal atomic layer deposition of Ru on itself. The slab was cut from the crystal at rev-vdW-DF2's lattice (a = 2.711, c = 4.276 Å), and is 6.4 Å thick, with its lowest 50% of atoms held. In rev-vdW-DF2's tests of this slab with Cl, CO and an adatom, a finer k-mesh than the energies' moved an energy of adsorption by up to 0.01 eV (0.5%), a wider cell (where the site was the same) by 0.01 eV (0.6%), and more held layers by 0.07 eV (3.3%), where the percentages are of those energies' mean size.", "method": "Plane-wave PAW DFT in our DFT code. rev-vdW-DF2 made the structures and vibrations, from starts that learned potentials proposed, and r²SCAN+rVV10, optB88-vdW and RPBE are single points on those structures. optB88-vdW is close kin to rev-vdW-DF2, so their agreement shows little. RPBE has no dispersion, so it binds large fragments too weakly, to the slab and to each other. A star marks what is adsorbed. Energies are electronic, with no zero-point energy unless they say so. PET-MAD ran with D3 dispersion. The slab is Ru100, with its lowest 50 atoms held, in a cell of 1.59 nm² by 27.5 Å, with a dipole correction. Its k-mesh is 2×2 shifted for structures and 3×3 shifted for energies, which are extrapolated from a Gaussian smearing of 0.2 eV. Each energy had a search for lower electronic states. rev-vdW-DF2's also tested for a magnet, and the other methods have spin only where it found one. In a bond or a structure the slab's atoms are marked (s) and the layer's (l), and z is from the slab's highest atom under the layer alone. Atoms count as bonded within 1.22 times the sum of their covalent radii plus 0.1 Å, and hollows of different stacking aren't told apart. Wavenumbers are with the slab held still, so by the reduced mass the stretch of a bond to one of its atoms is too low, by up to about half where that atom is much the lighter. The layer is held still too, so the stretch of a heavy atom's bond to one of its light atoms can be several times too low. The layer's copies are spectators, and whatever the equation names is added to them. Every structure has that same count, which stay whole on the slab but are arranged anew, and its energy is taken against the layer alone, as its own search arranged it, which needn't be the lowest way. What is added can squeeze the spectators into the rest of a small cell, which can cost more than on a wide face at this coverage. Only a metal atom that is added, bare or in a complex, may bond to spectators, and not if one of its ligands is their like. Any other bond to one counts as another species, and so as another step. Whether such a layer would form, or last at a process's temperature, isn't tested here. Each reactant and product is at its lowest found, in a cell of its own with the whole layer. But Ru(EtCp)(dmpd)* was sought by landing the free molecule, so a lower form may lie behind a barrier. A path may pass through such a form, and the values still count from the given one.", "the_layer_alone_in_rev-vdW-DF2": {"copies_by_their_bonds": {"C to 1 Ru": 9, "C to 3 Ru": 3}}, "search": "The learned potential PET-MAD began 18 scans and 40 guesses with the bonds half made, tried tops in 64 further arrangements of the spectators, and refined the lowest. DFT tried 3 of its lowest paths, and a lower one may exist. Moves between sites, of the spectators too, are taken to be faster than the step.", "known_errors": ["Against 15 barriers of small molecules on Ru, Rh, Ir and NiAl, derived from measurements (three are those of functionals that match molecular beams, one of them RPBE), the mean absolute error was 0.41 eV (46% of the mean size) in rev-vdW-DF2, 0.50 (55%) in r²SCAN+rVV10, 0.35 (39%) in optB88-vdW and 0.16 (18%) in RPBE. On average rev-vdW-DF2 put the 7 from the gas 0.56 eV (77%) too low, the 5 splittings on the surface 0.29 eV (31%) too low and the 3 recombinations 0.28 eV (22%) too high. In rev-vdW-DF2, 29 differences between them of over 0.2 eV (0.87 on average) were 58% off, and 86% had the right sign. So rev-vdW-DF2 missed our pass mark (0.2 eV and 25%, with differences under 50% off and 85% right in sign). RPBE met it. Trends between faces are barely tested. No measured case had a halogen, a precursor or a large ligand, or was on Mo or a silicide.", "In all 26 whole reactions that were checked against tabulated enthalpies (of metal halides, carbonyls and RuO₄), all four methods put the way from the gaseous precursor to the film too far uphill, by a mean 1.6 to 1.9 eV a molecule (47% to 57% of the mean size). Their spread doesn't show this error, and how it's shared among the steps is unknown.", "That check is of clean faces. Among spectators only two values were checked, water's binding among O on Ru and CO's barrier to burning among O on Rh (with 0.44 of a layer, against the measured 0.5), and the mean absolute error was 0.18 eV (20% of the mean size) in rev-vdW-DF2, 0.33 (37%) in r²SCAN+rVV10, 0.18 (21%) in optB88-vdW and 0.27 (30%) in RPBE. These are too few for a pass.", "A lower arrangement may exist. A fragment that is no step's reactant has seldom had such a start.", "Of 161 random states and tops on covered faces, a search twice as long from another seed found one lower by over 0.1 eV for 29 (18%), by 1.12 eV at most, and only a higher one for 25. It found one for 1 of the 2 that had none.", "In 14 random cases with no spin in the narrower cells, VASP's r²SCAN+rVV10 gave the saddles' heights over their two ends within 0.008 eV of this program's on average (1.0% of their mean size), and 0.04 eV at worst."], "outcome": "The top is a saddle that was converged on DFT's forces, with a negative curvature along its mode. DFT relaxations from its two sides gave the structures before and after it. Those could stop at 0.05 eV/Å, so either may be a shelf and no true minimum.", "top_above_the_reactants_eV": {"covered": {"rev-vdW-DF2": 0.5, "r²SCAN+rVV10": 0.53, "optB88-vdW": 0.56, "RPBE": 0.65, "range": "0.15 eV, 27% of their mean size (0.06 eV without RPBE)"}, "clean": {"rev-vdW-DF2": 0.38, "r²SCAN+rVV10": 0.36, "optB88-vdW": 0.55, "RPBE": 1.07}}, "top_above_the_free_molecule_eV": {"covered": {"rev-vdW-DF2": -1.39, "r²SCAN+rVV10": -1.72, "optB88-vdW": -1.18, "RPBE": 2.76, "range": "4.48 eV, 254% of their mean size (0.54 eV without RPBE)", "signs": "differ, but only by RPBE's"}, "clean": {"rev-vdW-DF2": -1.12, "r²SCAN+rVV10": -1.58, "optB88-vdW": -0.94, "RPBE": 1.69}}, "rise_of_the_top_from_the_clean_face_eV": {"rev-vdW-DF2": -0.27, "r²SCAN+rVV10": -0.15, "optB88-vdW": -0.23, "RPBE": 1.07, "range": "1.34 eV, 312% of their mean size (0.12 eV without RPBE)", "signs": "differ, but only by RPBE's"}, "rates": {"about": "By transition-state theory, at kT/h over the highest in free energy of the top and the two sides, with no tunnelling, diffusion or count of equivalent paths. Where two fragments meet, a constant is per site, and is to be multiplied by both coverages. The adsorbate's atoms vibrate harmonically on a rigid slab, with imaginary modes and those under 50 cm⁻¹ raised to that, which understates the entropy of what is loosely bound. They leave out the layer's own vibrations and the entropy of its arrangements. The products apart have no energy here, so no rise to them is counted.", "°C": [200, 300, 400], "forward": {"rev-vdW-DF2_zero_point_change_to_the_top_eV": -0.13, "rev-vdW-DF2_prefactor_over_the_top_at_300_°C_per_s": "8.2e+12", "log10_rate_constant_per_s": {"rev-vdW-DF2": [9.0, 9.7, 10.2], "r²SCAN+rVV10": [8.6, 9.4, 10.0], "optB88-vdW": [8.3, 9.1, 9.8], "RPBE": [7.3, 8.3, 9.1], "range": [1.7, 1.4, 1.1], "range_without_RPBE": [0.7, 0.6, 0.4]}}, "from_the_gas": {"about": "Of an ideal gas that is trapped at every collision, and then either leaves or takes this step, on 15 sites a nm². It assumes a free way to where the path begins, which may be a ready hole in the layer, so the real chance may be orders of magnitude lower.", "collisions_per_site_and_s_at_10_Pa": [4700.0, 4300.0, 4000.0], "log10_chance_per_collision_if_the_way_in_is_free": {"rev-vdW-DF2": [0.0, 0.0, 0.0], "r²SCAN+rVV10": [0.0, 0.0, 0.0], "optB88-vdW": [0.0, 0.0, 0.0], "RPBE": [-34.1, -29.1, -25.5], "range": [34.1, 29.1, 25.5], "range_without_RPBE": [0.0, 0.0, 0.0]}}}, "in_rev-vdW-DF2": {"apart": {"Ru(EtCp)(dmpd)*": "C to 1 Ru (×3); H to 1 Ru", "H*": "H to 3 Ru"}, "along_the_path": {"before": {"eV_against_the_top_on_the_structures_mesh": -0.49, "parting_C13–H15_Å": 1.13, "bonded": "C to 1 Ru (×2); H to 1 Ru"}, "top": {"eV_against_the_top_on_the_structures_mesh": 0.0, "parting_C13–H15_Å": 1.53, "bonded": "C to 1 Ru (×3); H to 1 Ru"}, "after": {"eV_against_the_top_on_the_structures_mesh": -0.82, "parting_C13–H15_Å": 2.81, "bonded": "C to 1 Ru (×2); C to 2 Ru; H to 3 Ru"}}, "at_the_top": {"bonds_to_the_slab_Å": {"C2–Ru(s)": [2.19], "C10–Ru(s)": [2.5], "C13–Ru(s)": [2.17], "H15–Ru(s)": [1.68]}, "own_bonds_Å": {"Ru1–C2": 2.29, "Ru1–H3": 1.96, "Ru1–C5": 2.2, "C2–C5": 1.45, "C5–C6": 1.5, "Ru1–C10": 2.27, "C5–C10": 1.45, "Ru1–C12": 2.17, "C10–C12": 1.45, "Ru1–C13": 2.25, "C12–C13": 1.44, "C12–C16": 1.51, "C20–C24": 1.53, "Ru1–C27": 2.21, "C24–C27": 1.5, "Ru1–C28": 2.16, "C27–C28": 1.44, "Ru1–C30": 2.18, "C28–C30": 1.44, "Ru1–C32": 2.21, "C30–C32": 1.43, "Ru1–C34": 2.22, "C27–C34": 1.44, "C32–C34": 1.43}, "bader_charge_e": 0.38, "bader_charges_e": {"Ru1": 0.7, "C2": -0.24, "C5": -0.09, "C6": 0.01, "C10": -0.18, "C12": -0.1, "C13": -0.31, "C16": 0.01, "C20": 0.04, "C24": 0.07, "C27": -0.07, "C28": -0.1, "C30": -0.09, "C32": -0.08, "C34": -0.1}, "work_function_eV": {"the_layer_alone": 6.45, "with_it": 4.85}, "wavenumbers_cm-1": "1000i 34 36 38 72 84 95 105 109 140 152 166 180 211 218 223 258 274 282 287 348 360 386 392 409 421 432 441 452 483 504 576 581 589 629 635 710 765 810 833 841 848 863 877 890 896 924 931 955 968 980 982 997 1008 1015 1033 1043 1049 1054 1071 1135 1190 1205 1219 1251 1262 1297 1301 1309 1346 1347 1355 1358 1363 1370 1388 1393 1409 1417 1420 1426 1429 1443 1451 1456 1700 2624 2690 2858 2916 2957 2976 2985 2996 3021 3027 3051 3053 3056 3083 3090 3122 3131 3142 3148", "to_the_nearest_spectators_Å": ["H11–O(l) 2.14", "H4–O(l) 2.18", "H14–O(l) 2.25"], "structure_Å": "Ru1 0.00 0.00 3.68; C2 -0.49 1.58 2.09; H3 0.53 1.08 2.13; H4 -0.45 2.59 2.52; C5 -1.65 0.83 2.50; C6 -2.87 1.59 2.92; H7 -3.51 1.01 3.60; H8 -3.53 1.82 2.05; H9 -2.62 2.56 3.37; C10 -1.80 -0.61 2.44; H11 -2.74 -0.96 2.84; C12 -0.75 -1.62 2.46; C13 0.60 -1.37 2.00; H14 1.32 -2.10 2.39; H15 1.57 -0.33 1.45; C16 -1.13 -2.94 3.09; H17 -0.28 -3.36 3.64; H18 -2.00 -2.84 3.76; H19 -1.40 -3.69 2.32; C20 -2.81 -0.86 6.18; H21 -3.07 -0.91 5.11; H22 -2.93 0.18 6.51; H23 -3.53 -1.48 6.72; C24 -1.38 -1.37 6.42; H25 -1.28 -2.41 6.08; H26 -1.19 -1.39 7.51; C27 -0.29 -0.54 5.80; C28 0.97 -1.04 5.31; H29 1.25 -2.09 5.25; C30 1.79 0.07 4.92; H31 2.80 0.02 4.51; C32 1.04 1.26 5.17; H33 1.36 2.27 4.93; C34 -0.23 0.89 5.70; H35 -1.03 1.59 5.97; Ru(s) -0.42 1.63 -0.10; Ru(s) -1.77 -0.70 -0.06; Ru(s) 0.91 -0.73 -0.04; O(l) -4.40 -2.27 2.52; O(l) -0.32 4.76 2.60; O(l) 3.56 -2.21 2.55"}}, "notes": ["In RPBE the reactant lies above the free molecule at this structure, so barriers and rates from that state mean little there."], "doubts": ["The barrier to getting through the layer from the gas has no estimate here, and may be what limits this step."], "run_times": ["a search for a fragment's layers with the learned potential PET-MAD (162 atoms): 6,387 s on 16 vCPUs (Intel Xeon).", "anneals by molecular dynamics, and relaxations with a learned potential, and not DFT (124 atoms): 108 s on one shared H100.", "relaxations with a learned potential, and not DFT (124 atoms): 2 s on one shared H100.", "rev-vdW-DF2 relaxation of a slab in our DFT code, 4 runs (124 atoms): 232 to 694 s each on 16 vCPUs (AMD EPYC).", "rev-vdW-DF2 single point on a slab in our DFT code, with a search for lower electronic states, 3 runs (124 atoms): 91 to 3,045 s each on 16 vCPUs (AMD EPYC, Intel Xeon).", "a search for a fragment's poses with the learned potential PET-MAD (135 atoms): 786 s on 16 vCPUs (AMD EPYC).", "a search for a step's saddles with the learned potential PET-MAD, 2 runs (135 to 159 atoms): 1,940 to 2,589 s each on 16 vCPUs (AMD EPYC).", "a search for a fragment's poses among spectators with the learned potential PET-MAD (159 atoms): 838 s on 16 vCPUs (Intel Xeon).", "rev-vdW-DF2 search for a saddle and its ends in our DFT code, with the learned potential PET-MAD choosing the steps (159 atoms): 6,305 s on 16 vCPUs (Intel Xeon).", "r²SCAN+rVV10 single point on a slab in our DFT code, with a search for lower electronic states, 2 runs (124 to 159 atoms): 478 to 1,275 s each on 16 vCPUs (AMD EPYC, Intel Xeon).", "optB88-vdW single point on a slab in our DFT code, with a search for lower electronic states, 2 runs (124 to 159 atoms): 215 to 744 s each on 16 vCPUs (Intel Xeon).", "RPBE single point on a slab in our DFT code, with a search for lower electronic states, 2 runs (124 to 159 atoms): 127 to 228 s each on 16 vCPUs (Intel Xeon).", "a run of our DFT code that needed more memory (159 atoms): 396 s on 16 vCPUs (AMD EPYC).", "rev-vdW-DF2 single point on a slab in our DFT code, with a search for lower electronic states (159 atoms): 543 s on 32 vCPUs (AMD EPYC).", "rev-vdW-DF2 force constants of an adsorbate by finite differences in our DFT code, 6 runs (159 atoms): 1,168 to 3,334 s each on 16 vCPUs (AMD EPYC, Intel Xeon)."]}